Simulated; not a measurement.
{"property": "capture of carriers at a defect's level", "host": "α-Al₂O₃", "formula": "Al2O3", "space_group": "R-3c", "defect": "C on a site of Al next to Si on a site of Al", "symbol": "C_Al–Si_Al", "level": "(+2/+1)", "series": ["Capture at the levels of C_Al–Si_Al in α-Al₂O₃", "Capture at the (+2/+1) level of C_Al in α-Al₂O₃, alone and with a neighbouring defect", "Capture at the (+2/+1) level of Si_Al in α-Al₂O₃, alone and with a neighbouring defect"], "method": "Every value is calculated by DFT, and not measured, in our plane-wave PAW DFT code. Each is under its method's name: the screened hybrid HSE06; DD-r²SCAN, which is r²SCAN with a share of 1/ε∞ = 0.322 of unscreened exact exchange; the middle-range hybrid HISS; or plain r²SCAN, whose gap is too narrow. The cell has 190 sites, on r²SCAN's lattice, with one mean-value k-point and smooth cutoffs centred on 510 eV (HSE06 and HISS) and 540 eV (DD-r²SCAN and r²SCAN). Each charge's start came from a search of many sites, shapes and spins in r²SCAN and HSE06, on an earlier build. HSE06 relaxed those starts. To find two states that a downhill path joins, one charge's structure is then given the other charge and relaxed. Each method relaxed both states at those spins, and followed each along the line through the minima, with closed shells kept unpolarised. Lower electronic states were searched for at both minima's structures, and not at the other points. The points take a looser SCF tolerance than the default, which moved a test's energy by under 0.2 meV. Where the carrier leaves its orbital on the defect, the difference of the two curves is extended as a straight line. Levels have Kumagai and Oba's correction (Phys. Rev. B 89, 195205), and count from that method's own band edges. The ions beyond the cell are added, as a second vibration that a point charge displaces, to the relaxation energies, Huang–Rhys factors, light, barriers and cross-sections. Cross-sections follow Alkauskas, Yan and Van de Walle (Phys. Rev. B 90, 075202), on each method's anharmonic curves. All take HSE06's electron–phonon coupling with the bands within 26 meV of the edge, uncorrected for the cell's charge, and a point charge's Sommerfeld factor at HSE06's harmonic mean mass. That analysis is by our own code. There is no spin–orbit coupling, dispersion term, vibrational entropy or narrowing of the gap by vibrations.", "lab_check": {"result": "This kind missed most of the marks that were set before it was compared with measurements. Only its levels passed. The figures are HSE06's, mostly for Si, Ge and GaN, and no gate oxide or silicon nitride was checked.", "levels": "Passed in HSE06 and DD-r²SCAN, and missed in the other two. 55 of 57 were found, and missed by 0.13 eV on average (10% of the gap), and by up to 0.67. DD-r²SCAN's missed by 0.13, HISS's by 0.18 and r²SCAN's by 0.28. Differences within a host missed by 0.14 eV, which is 90% of their mean size, though those over 0.2 eV had the right sign in 93% of pairs. The only three in oxides (Ga₂O₃ and ZnO) were all about 0.4 eV too shallow (34 to 71% of their depth). HSE06's gaps of GaN and AlN are 8% too narrow, and the other hybrids' 5 to 16% too wide. Oxides' gaps may be further off.", "relaxation_energies": "Missed. 20 were too large by 0.17 eV on average (53% of the measured mean), as an offset and not a factor, and the other hybrids' were larger still. In GaN about 0.07 eV of that comes from how the measured ones are defined. Changes within a host were good to 28%, and those over 0.1 eV had the right sign in 96% of pairs. Ten phonon energies were 37% too low, largely as they leave out the ions beyond the cell.", "light": "Missed. All 16 energies were too low, by 0.45 eV on average (17%; DD-r²SCAN's missed by 12% and HISS's by 11%) and by up to 1.3 in ZnO, though changes over 0.2 eV within a host all had the right sign. Ten widths in GaN were within 11% on average, but their order was unreliable.", "cross_sections": "Missed badly. 30 of 44 got a value. The 16 that release under three times their relaxation energy were off by a median factor of 10, and by up to 10⁵. The other 14 were off by a median factor of about 6,000, and by up to 10¹⁰ or more, nearly all too low, as were all 7 at attractive centres.", "barriers": "Missed. The cross-sections' own had a value for only 11, which missed by 0.02 eV on average, or as much as their size. Of the 16 classical barriers on the curves, 8 were under 0.1 eV, and the rest were 0.12 to 2.3 eV. So a high barrier or a small cross-section here doesn't show that the real capture is slow."}, "known_error": "A random sample, of 69 levels of 25 defects, was repeated in HSE06 in a cell about twice as large, at one k-point. In gaps over 2 eV the levels moved by 0.3% of the gap on average, the relaxation energies by 1.5% of their mean and the barriers by 5% of theirs. In narrower gaps those were 1.3%, 7% and 27%, the last mostly in a few cases. Cross-sections typically moved under twofold, but at worst by over 10⁵ (in Ge). By the later, fuller set of those repeats, about one in nine distances between the minima, and one in seven Huang–Rhys factors, moved by 10% or more. Searching 26 crossings in all coordinates changed their barriers by about 20% of their mean, and lowered 5 by over 0.1 eV. In a small cell, VASP's HSE06 repeated 172 sums of the two relaxation energies to 0.3% of their mean in the wider gaps, and to 0.5% in the narrower. In one more it ended in another electronic state, and was 55% higher. A barrier that rests on an extended curve is rough. Searching 61 defects again, with three times the random moves, found a lower state at 7 of their 183 stable charges (4%).", "definitions": "Q is the mass-weighted distance along the straight line from the higher charge's minimum (x = 0) to the lower's (x = 1). A charge's relaxation energy is its energy at the other's structure above its own minimum. Its phonon energy is from the cell's curvature along Q about that minimum, and its Huang–Rhys factor counts the phonons in its relaxation. A barrier on the curves is the least classical energy at which the two states meet, with the carrier at its band's edge. Tunnelling or a crossing off the line can make a real activation energy far lower, and a repulsive centre's field adds to it. Marcus's is (released − λ)²/4λ, for the mean relaxation energy λ, where the two are within twofold. A capture is inverted if it releases more than the final charge's relaxation energy. Light's energies are vertical ones, between the level and that band's edge. They're given where they lie in the gap and both charges keep the carrier on the defect, and don't show that it glows. A width is at half height, for a Gaussian. It takes one vibration along the line for all those in the cell, and so is narrower than they would give wherever soft and stiff ones both take part. A cross-section is for direct capture by many phonons alone, into one final structure, and is the coefficient over √(3kT/m), with the density-of-states mass. It leaves out capture through excited or hydrogen-like states, other vibrations, Auger capture and light, so a real one can be far larger. The carrier is taken to be in its band, though many oxides trap holes by themselves. A host's atom between the sites, with an empty site beside it, has sometimes just swung aside by about 1 Å, with its bonds whole. A small v is a vacancy.", "notes_with_values_in_HSE06_unless_they_name_another_method": ["Some of these results are doubtful; see the notes after them."], "band_gap_eV": {"HSE06": 8.11, "DD-r²SCAN": 10.15, "HISS": 9.45, "r²SCAN": 7.15}, "level_above_valence_band_eV": {"HSE06": 4.39, "DD-r²SCAN": 5.37, "HISS": 5.01, "r²SCAN": 3.47}, "distance_between_the_minima_u½Å": {"HSE06": 1.55, "DD-r²SCAN": 1.56, "HISS": 1.54, "r²SCAN": 1.55}, "longest_move_of_an_atom_Å": {"HSE06": 0.25, "DD-r²SCAN": 0.24, "HISS": 0.24, "r²SCAN": 0.25}, "part_of_each_relaxation_energy_from_ions_beyond_the_cell_eV": 0.39, "states": [{"charge": 2, "net_spin_μB": 0, "structure_in_HSE06": "One C lies 0.86 Å from a 6-fold site of Al, with 3 O at 1.29 Å. One Si lies on a 6-fold site of Al, with 6 O at 1.78 to 1.85 Å. Those two atoms are 3.34 Å apart.", "relaxation_energy_eV": {"HSE06": 2.29, "DD-r²SCAN": 2.46, "HISS": 2.41, "r²SCAN": 2.22}, "phonon_energy_meV": {"HSE06": 83, "DD-r²SCAN": 86, "HISS": 86, "r²SCAN": 83}, "Huang_Rhys_factor": {"HSE06": 26.0, "DD-r²SCAN": 28.0, "HISS": 27.0, "r²SCAN": 26.0}}, {"charge": 1, "net_spin_μB": 1, "structure_in_HSE06": "One C lies between the sites, with 3 O at 1.39 Å. One Si lies on a 6-fold site of Al, with 6 O at 1.76 to 1.87 Å. A 6-fold site of Al is empty, 1.11 Å from the C and 2.47 Å from the Si. Those two atoms are 3.58 Å apart.", "relaxation_energy_eV": {"HSE06": 1.83, "DD-r²SCAN": 1.97, "HISS": 1.92, "r²SCAN": 1.81}, "phonon_energy_meV": {"HSE06": 78, "DD-r²SCAN": 81, "HISS": 80, "r²SCAN": 77}, "Huang_Rhys_factor": {"HSE06": 22.0, "DD-r²SCAN": 23.0, "HISS": 23.0, "r²SCAN": 22.0}}], "electron_capture": {"reaction": "C_Al–Si_Al(+2) + e⁻ → C_Al–Si_Al(+1)", "centre": "attractive", "energy_released_eV": {"HSE06": 3.72, "DD-r²SCAN": 4.78, "HISS": 4.44, "r²SCAN": 3.68}, "barrier_on_the_curves_eV": {"DD-r²SCAN": "over 2.5"}, "Marcus's_barrier_eV": {"HSE06": 0.33, "DD-r²SCAN": 0.75, "HISS": 0.59, "r²SCAN": 0.34}, "emitted_light_eV": {"HSE06": 1.89, "DD-r²SCAN": 2.81, "HISS": 2.51, "r²SCAN": 1.87}, "its_width_at_0_K_eV": {"HSE06": 0.76, "DD-r²SCAN": 0.8, "HISS": 0.8, "r²SCAN": 0.76}, "absorbed_light_that_frees_the_carrier_eV": {"HSE06": 6.01, "DD-r²SCAN": 7.24, "HISS": 6.85, "r²SCAN": 5.9}, "doubts_on_the_cross_section": "An attractive centre often captures much faster through its hydrogen-like states.", "direct_multiphonon_cross_section_at_300_K_cm²": {"HSE06": 2.4e-18, "DD-r²SCAN": 1.3e-23, "HISS": 1.4e-21, "r²SCAN": 3e-18}, "its_range_among_the_hybrids_in_decades": 5.3, "in_HSE06": {"coupling_eV_per_u½Å": 0.14, "coupling_taken_at": "C_Al–Si_Al(+1)", "Sommerfeld_factor_at_300_K": 20.0, "coefficient_at_300_K_cm³_per_s": 4.6e-11, "cross_section_cm²": {"150 K": 3.6e-18, "450 K": 3.4e-18}, "its_activation_energy_near_300_K_eV": 0.0}}, "hole_capture": {"reaction": "C_Al–Si_Al(+1) + h⁺ → C_Al–Si_Al(+2)", "centre": "repulsive", "energy_released_eV": {"HSE06": 4.39, "DD-r²SCAN": 5.37, "HISS": 5.01, "r²SCAN": 3.47}, "Marcus's_barrier_eV": {"HSE06": 0.66, "DD-r²SCAN": 1.13, "HISS": 0.93, "r²SCAN": 0.26}, "emitted_light_eV": {"HSE06": 2.1, "DD-r²SCAN": 2.91, "HISS": 2.6, "r²SCAN": 1.25}, "its_width_at_0_K_eV": {"HSE06": 1.02, "DD-r²SCAN": 1.07, "HISS": 1.07, "r²SCAN": 0.97}, "absorbed_light_that_frees_the_carrier_eV": {"HSE06": 6.22, "DD-r²SCAN": 7.33, "HISS": 6.93, "r²SCAN": 5.28}, "direct_multiphonon_cross_section_at_300_K_cm²": {"HSE06": 3.5e-22, "DD-r²SCAN": "under 1e-24", "HISS": 1.4e-23, "r²SCAN": 8.1e-20}, "in_HSE06": {"coupling_eV_per_u½Å": 0.023, "coupling_taken_at": "C_Al–Si_Al(+2)", "Sommerfeld_factor_at_300_K": 0.0013, "coefficient_at_300_K_cm³_per_s": 2.8e-15, "cross_section_cm²": {"150 K": 3e-23, "450 K": 2e-21}, "its_activation_energy_near_300_K_eV": 0.1}}, "agreement_between_methods": {"the_level_lies": {"in the gap's upper half": "HSE06, DD-r²SCAN and HISS", "in the gap's lower half": "r²SCAN"}, "the_lower_barrier_on_the_curves_is": {"the hole's": "HSE06, DD-r²SCAN, HISS and r²SCAN"}, "the_electron's_capture_is": {"inverted": "HSE06, DD-r²SCAN, HISS and r²SCAN"}, "the_hole's_capture_is": {"inverted": "HSE06, DD-r²SCAN, HISS and r²SCAN"}, "range_of_λ_among_the_hybrids_as_percent_of_its_mean": 7}, "atoms_in_HSE06": {"orbital_that_takes_the_carrier": "By Löwdin's projections at x = 0.5 and one k-point, which can make like atoms differ, it has 58% on C1 (mostly p), 9% on O2 (mostly p), 9% on O1 (mostly p) and 9% on O3 (mostly p), and 0% on the half of the atoms that is furthest from the defect.", "bonds_and_near_distances_that_change_most_Å_from_+2_to_+1": ["Al2–O3 2.275 → 2.142", "Al3–O2 2.275 → 2.142", "O1–Al1 2.275 → 2.142", "Al6–O3 2.282 → 2.171", "Al4–O1 2.282 → 2.170", "Al5–O2 2.282 → 2.170"], "columns": "atom | place at x = 0, in Å from the defect's middle | move to x = 1, in Å | moments at x = 0 and 1, in μB | Bader charges likewise", "nearest_atoms": ["C1 | 0.00 0.00 1.67 | 0.00 0.00 0.25 | 0.00 0.54 | 2.40 1.63", "Si1 | 0.00 0.00 -1.67 | 0.00 0.00 0.01 | 0.00 0.00 | 3.31 3.31", "O1 | 0.65 -1.11 1.69 | 0.08 -0.04 0.01 | 0.00 0.09 | -1.41 -1.43", "O3 | -1.29 -0.01 1.69 | -0.08 -0.04 0.01 | 0.00 0.09 | -1.41 -1.43", "O4 | 1.47 -0.02 -0.67 | 0.00 0.01 -0.01 | 0.00 0.00 | -1.69 -1.69", "O5 | -0.72 1.29 -0.67 | -0.01 -0.01 -0.01 | 0.00 0.00 | -1.69 -1.69", "O6 | -0.75 -1.27 -0.67 | 0.01 0.00 -0.01 | 0.00 0.00 | -1.69 -1.69", "O7 | -1.56 0.10 -2.66 | 0.00 0.00 -0.01 | 0.00 0.00 | -1.70 -1.70", "O8 | 0.70 -1.40 -2.66 | 0.00 0.00 -0.01 | 0.00 0.00 | -1.70 -1.70", "O9 | 0.87 1.31 -2.66 | 0.00 0.00 -0.01 | 0.00 0.00 | -1.70 -1.70", "Al1 | 2.38 -1.30 0.23 | -0.07 0.02 0.04 | 0.00 0.01 | 2.59 2.59", "Al2 | -2.31 -1.42 0.23 | 0.05 0.05 0.04 | 0.00 0.01 | 2.59 2.59", "Al3 | -0.07 2.71 0.23 | 0.02 -0.07 0.04 | 0.00 0.01 | 2.59 2.59", "Al4 | 2.46 -1.38 3.05 | -0.04 0.01 -0.02 | 0.00 0.01 | 2.58 2.58", "Al5 | -0.04 2.82 3.05 | 0.01 -0.03 -0.02 | 0.00 0.01 | 2.58 2.58", "Al6 | -2.42 -1.45 3.05 | 0.02 0.03 -0.02 | 0.00 0.01 | 2.58 2.58"]}, "curves_in_HSE06": {"columns": "x | Q in u½Å | the cell's energy in eV above its own minimum, of C_Al–Si_Al(+2) | of C_Al–Si_Al(+1). Brackets mark a point that the curve leaves out, as one charge's electrons are changing their state there or before it, and a dash one that wasn't obtained.", "points": ["-1.16 | -1.79 | 2.593 | 5.208", "-0.84 | -1.30 | 1.395 | 3.946", "-0.55 | -0.85 | 0.598 | 2.951", "-0.27 | -0.41 | 0.141 | 2.124", "0.00 | 0.00 | 0.000 | 1.434", "0.25 | 0.39 | 0.124 | 0.867", "0.50 | 0.77 | 0.492 | 0.409", "0.75 | 1.16 | 1.091 | 0.107", "1.00 | 1.55 | 1.896 | 0.000", "1.29 | 2.00 | 3.041 | 0.150", "1.58 | 2.44 | 4.357 | 0.599", "1.88 | 2.92 | 5.871 | 1.389", "2.22 | 3.44 | (7.578) | 2.576"]}, "host_crystal": {"primitive_cell_Å": ["-4.7596 0.0000 0.0000", "2.3798 -4.1219 0.0000", "-2.3798 1.3740 4.3321"], "supercell_matrix": [[-2, -3, -1], [0, 2, -1], [3, 0, -1]], "nearest_image_Å": 12.7, "means_over_directions_in_r²SCAN": {"optical_permittivity": 3.1, "static_permittivity": 10.1, "mean_longitudinal_optical_phonon_meV": 108}, "masses_of_one_band_and_valley_in_HSE06": {"electron": {"density_of_states": 0.38, "harmonic_mean": 0.38}, "hole": {"density_of_states": 2.1, "harmonic_mean": 0.9}}}, "notes_on_the_results": {"notes_with_values_in_HSE06_unless_they_name_another_method": ["In C_Al–Si_Al(+1), C has left its site.", "In DD-r²SCAN the bound on the electron's barrier holds only on this straight line. Two parabolas with the mean relaxation energy would cross at under half that height, so a bent path may be far lower."]}, "run_times": ["HSE06 relaxation and search for lower electronic states in our DFT code, 3 runs (190 atoms): 18 to 23 s each on one H100.", "HSE06 in our DFT code: both charges' relaxations, the points of both curves, and the searches for lower electronic states (190 atoms): 236 s on one H100.", "HSE06 relaxation of the perfect supercell, and band edges in the primitive cell, in our DFT code (190 atoms): 22 s on one H200.", "HSE06 electron–phonon couplings with the band edges in our DFT code (190 atoms): 108 s on one H100.", "DD-r²SCAN in our DFT code: both charges' relaxations, the points of both curves, and the searches for lower electronic states (190 atoms): 183 s on one H100.", "DD-r²SCAN relaxation of the perfect supercell, and band edges in the primitive cell, in our DFT code (190 atoms): 14 s on one H200.", "HISS in our DFT code: both charges' relaxations, the points of both curves, and the searches for lower electronic states (190 atoms): 225 s on one H100.", "HISS relaxation of the perfect supercell, and band edges in the primitive cell, in our DFT code (190 atoms): 28 s on one H200.", "r²SCAN in our DFT code: both charges' relaxations, the points of both curves, and the searches for lower electronic states (190 atoms): 630 s on 32 vCPUs (AMD EPYC 9755).", "r²SCAN relaxation of the perfect supercell, and band edges in the primitive cell, in our DFT code (190 atoms): 12 s on 32 vCPUs (AMD EPYC)."]}